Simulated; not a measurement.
{"formula": "LaZrTa3O11", "space_group": "C2", "property": "band gap", "method": {"name": "HSE06, without phonons or spin–orbit coupling, but for the values that name the coupling", "program": "dft"}, "notes": ["HSE06's band edges were sought on its k-mesh, at points where the ground state's bands lie at or near their edges, and where its own levels pointed to a narrower gap. So a place that symmetry doesn't fix is usually taken from those bands, and is only rough.", "The change that spin–orbit coupling makes to the gap is from HSE06 made self-consistent with it.", "Coordinates of k are in the reciprocal axes of the conventional cell."], "structure": {"cell": {"a": 6.297, "b": 10.872, "c": 12.506, "beta": 90.22}, "sites": [["La", "2a", 0, 0, 0], ["La", "2b", 0, 0.3341, 0.5], ["Zr", "4c", 0.1778, 0.8473, 0.2485], ["Ta", "2a", 0, 0.3339, 0], ["Ta", "2b", 0, 0.9961, 0.5], ["Ta", "4c", 0.138, 0.1689, 0.2518], ["Ta", "4c", 0.1794, 0.4888, 0.2495], ["O", "4c", 0.0045, 0.0032, 0.7915], ["O", "4c", 0.0012, 0.3347, 0.2916], ["O", "4c", 0.0893, 0.1978, 0.0955], ["O", "4c", 0.0938, 0.1378, 0.4056], ["O", "4c", 0.1235, 0.5476, 0.7494], ["O", "4c", 0.1391, 0.7929, 0.7515], ["O", "4c", 0.1514, 0.4532, 0.0955], ["O", "4c", 0.1582, 0.8821, 0.4134], ["O", "4c", 0.2409, 0.8549, 0.085], ["O", "4c", 0.2459, 0.4813, 0.4047], ["O", "4c", 0.2513, 0.6623, 0.2512]], "relaxed_in": "r²SCAN", "starting_structure": "a calculated one from the Materials Project"}, "values": {"band_gap_eV": 4.96, "gap_type": "indirect", "valence_top_at": "zone-boundary point k = (0, 0, 0.5)", "conduction_bottom_at": "near k = (0.34, 0.96, −0.15)", "least_direct_gap_eV": 5.07, "least_direct_gap_at": "near k = (0.03, 0, −0.34)", "band_gap_with_spin_orbit_eV": 4.85, "least_direct_gap_with_spin_orbit_eV": 5.0}, "ground_state": {"method": "r²SCAN", "program": "dft", "energy_above_hull_meV_per_atom": 0, "band_gap_eV": 3.86, "band_gap_with_spin_orbit_eV": 3.75, "magnetic_order": "none"}, "notes_on_the_results": {"on_the_method": {"known_error": "In our tests on 35 oxides of early transition metals to which it gave over 4 eV, HSE06's gap was always wider than the measured one, mostly an edge of absorption, by 1.0 eV on average."}}, "run_times": {"this_property": ["HSE06 single point with band energies, 2 runs (32 atoms): 48 s (12 k-points, bands at 4 k-points) and 2.7 min (18 k-points, bands at 6 k-points) on 16 vCPUs.", "HSE06+SOC single point with band energies (32 atoms, 12 k-points, bands at 4 k-points): 6.1 min on 32 vCPUs (AMD EPYC).", "Together these used 4.2 vCPU-hours."]}}